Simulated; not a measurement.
{"formula": "CeO2", "space_group": "Fm-3m", "property": "point defect", "of": {"defect": "Y on Ce's site"}, "method": {"name": "r²SCAN supercell at one k-point, searched from several starting structures in PBEsol, corrected for its size, and set against HSE06's band edges, with the energies of the states that are stable or nearly so from a larger supercell of 117 atoms", "program": "VASP 6.6.1, with our DFT code for the band edges and the permittivity, and pydefect 0.10.1 for the correction", "known_error": "Twenty-four acceptors' levels were 0.26 eV from measured ones on average, and mostly too deep; formation energies were 0.5 eV off for Schottky and Frenkel pairs, nearly all in halides, and a like calculation of neutral oxygen vacancies was 0.8 eV off; those tests had no larger supercell, with which 21 acceptors' error fell from 0.22 to 0.16 eV."}, "notes": ["The remaining notes are on the crystal's structure and ground state.", "The gap in r²SCAN is typically 20 to 30% too narrow, by our tests."], "caution": "Some of these results are doubtful; see the notes after them.", "values": {"host_band_gap_eV": 3.51, "stable_charges": [2, 1, -1], "further_charges_may_be_stable": true, "transition_levels": [{"charges": "+2/+1", "above_valence_band_eV": 0.84, "below_conduction_band_eV": 2.67}, {"charges": "+1/-1", "above_valence_band_eV": 0.89, "below_conduction_band_eV": 2.62}], "formation_energy_with_fermi_level_at_valence_band_top_eV": {"+2": -0.47, "+1": 0.37, "-1": 2.16}, "formation_energy_with_fermi_level_in_mid_gap_eV": 0.4, "growth_for_these_energies": {"favours_the_defect": "most", "chemical_potentials_from_elements_at_0_K_eV": {"Y": -8.03, "Ce": -8.95}, "in_equilibrium_with": ["O₂ gas at 1000 K and 1 bar", "solid Y₂O₃ from the Materials Project"]}, "unpaired_electrons": {"+2": 1, "+1": 0, "-1": 0}}, "structure": {"cell": {"a": 5.438}, "sites": [["Ce", "4a", 0, 0, 0], ["O", "8c", 0.25, 0.25, 0.25]], "relaxed_in": "r²SCAN", "starting_structure": "a measured one from the Crystallography Open Database"}, "ground_state": {"method": "r²SCAN", "program": "our DFT code", "energy_above_hull_meV_per_atom": 0, "magnetic_order": "none"}, "notes_on_the_results": {"notes": ["Charges from +3 to −1 were calculated, in a supercell of 60 atoms whose images lie 10.2 Å apart. There, at one mean-value k-point, away from Γ, VASP relaxed 13 defect structures with PBEsol, and then, with r²SCAN, the best at each charge that the defect held. A relaxation stops, often at its first step in the second functional, once it is predicted to gain under 4 meV more in the first or 8 meV in the second, and that gain is counted. One that runs out of steps may have up to 50 meV left. The size correction (after Kumagai and Oba) uses a static permittivity of 29.", "Aligned by the mean electrostatic potential, HSE06's valence-band top lies 0.56 eV below r²SCAN's, and its conduction-band bottom 0.79 eV above r²SCAN's, whose gap is 2.16 eV with the supercell's settings. Unless it is said below, a deep level stays put while those edges move, so its depth changes by that edge's shift.", "With r²SCAN, VASP also relaxed the states that are stable or nearly so in a larger supercell, of 117 atoms whose images lie 12.8 Å apart, and corrected them likewise. That changed their energies by +0.09 eV at +2, +0.04 eV at +1, −0.13 eV at 0 and +0.02 eV at −1. The results include those changes, while the structures and any other state's energy are the first cell's. Counting from the valence-band top, the first cell alone gave (+2/+1) at 0.89 eV; (+1/−1) at 0.90 eV.", "The level (+1/−1) takes more than one electron at once (negative U), and there the charge 0 lies 0.58 eV higher with its hole self-trapped (and its self-interaction taken out).", "At a charge of −1, it has 8 O at 2.38 Å, where Ce had 8 O at 2.35 Å. At a charge of +1, it has 8 O at 2.23 to 2.39 Å, where Ce had 8 O at 2.35 Å, and lies 0.3 Å off the site. At a charge of +2, with one unpaired electron and 69% of the atoms' spin on two O, it has 8 O at 2.20 to 2.37 Å, where Ce had 8 O at 2.35 Å, and lies 0.4 Å off the site.", "Much of the conduction-band bottom lies on Ce, whose 4f levels r²SCAN misplaces, so the defect's levels are less sure than usual.", "These further numbers aren't settled. A state at a charge of +3 isn't counted, since this method can't put a further, loosely held hole on the same footing as the trapped first one. If it is counted, then by r²SCAN's own states, at +3, +2, +1, 0 and −1, without the trapped one, (+3/+2) lies 0.24 eV above the valence-band top. The distortion that traps the hole costs 0.77 eV, so that its light would peak at 2.43 eV.", "With the Fermi level at the valence-band top, the formation energy is 1.84 eV at a charge of 0. By these runs that charge is never stable.", "O₂ is taken as no richer than at 1000 K and 1 bar, and all else is at 0 K. With the Fermi level less than 0.24 eV above the valence-band top, or less than 1.35 eV below the conduction-band bottom, its energy is below zero, so it would form until it had pushed the Fermi level back.", "This Y has no valence electron left to give once the defect's charge is −1, so at +1 the further holes are on the host's atoms, some of which may have formed a new bond. Only the nearest neighbours are listed, so longer bonds may be left out. Where Y has a partly filled d shell, its levels are less sure, since r²SCAN misplaces such a shell. HSE06 often makes so wide a gap too narrow, by a few tenths of an eV or, in the widest, by over 2 eV, so levels may lie further from one edge or both than is given, and one just inside the true gap may be missed. The edges' error also passes into the formation energies of charged states, and of those with a shallow or localised carrier."]}, "run_times": {"this_property": ["Our DFT code, r²SCAN single point (3 atoms, 6×6×6 k-mesh): 2 s on 4 vCPUs (AMD EPYC).", "Our DFT code, HSE06 single point with band energies (3 atoms, 6×6×6 k-mesh, bands at 4 k-points): 15 s on 16 vCPUs (AMD EPYC).", "Our DFT code, r²SCAN single point with band energies (3 atoms, 432 k-points, bands at 4 k-points): 3 s on 4 vCPUs (AMD EPYC).", "Our DFT code, r²SCAN DFPT Γ-point phonons, permittivity and Born charges with their ground state (3 atoms, 7×7×7 k-mesh, 8×8×8 k-mesh for the field's response in a reduced basis, 12×12×12 k-mesh for the sum of the electric susceptibility): 41 s on 4 vCPUs (AMD EPYC).", "pydefect, finite-size charge corrections, 21 runs: 2 to 3 s each on 4 vCPUs, summing to 45 s.", "Its runs, timed or not, include those on the perfect crystal, and any on an element, but not those behind its hull of competing phases."]}}